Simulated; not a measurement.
{"formula": "C16H17NO5S", "space_group": "P-1", "property": "refractive index and optical absorption", "method": {"name": "r²SCAN+rVV10 by independent particles, moved to HSE06's gap, without excitons, local fields, phonons or spin–orbit coupling", "program": "dft", "known_error": "In our tests on three crystals of molecules or rare-gas atoms the refractive index was 6 to 9% too high, partly because their relaxed cells are denser than the measured ones."}, "notes": ["Local fields, which are strong in a molecule or a molecular ion, would lower the index most along its bonds, and can halve the birefringence, though they hardly changed a carbonate's.", "The onsets rest on HSE06's gap, which is too narrow in such crystals, and leave out excitons, which lower a real edge and so take back much of that error, or reverse it. In our two tests, that gap lay 0.3 and 0.4 eV above the measured edge of absorption.", "Coordinates of k are in the reciprocal axes of the conventional cell.", "The remaining notes are on the crystal's structure and ground state.", "In a crystal of molecules, the gap in r²SCAN+rVV10 was typically 35 to 45% narrower than by G₀W₀ in our tests."], "caution": "The crystal's structure or ground state is in some doubt; see the notes after the results.", "values": {"refractive_index_at_long_wavelengths": 1.73, "electronic_permittivity": 3.0, "refractive_index_at_589_nm": 1.78, "refractive_index_at_589_nm_by_polarisation": {"at 37° from b": 1.66, "perpendicular to the bc plane": 1.77, "at 25° from c": 1.91}, "birefringence_at_long_wavelengths": 0.214, "birefringence_at_589_nm": 0.255, "abbe_number": 17, "onset_of_direct_absorption_at_1_per_μm_eV": 3.09, "onset_above_band_gap_eV": 0.04, "onset_of_direct_absorption_at_10_per_μm_eV": 3.72, "direct_absorption_at_589_nm_per_μm": 0, "efficiency_of_an_ideal_solar_cell_0.5_μm_thick_by_direct_absorption_percent": 2.8}, "structure": {"cell": {"a": 8.055, "b": 8.479, "c": 12.553, "alpha": 101.74, "beta": 105.89, "gamma": 101.29}, "sites": [["C", "2i", 0.0185, 0.1817, 0.1133], ["C", "2i", 0.018, 0.2561, 0.0243], ["C", "2i", 0.1414, 0.7181, 0.0373], ["C", "2i", 0.1363, 0.8706, 0.8602], ["C", "2i", 0.1197, 0.381, 0.7706], ["C", "2i", 0.2071, 0.4744, 0.7018], ["C", "2i", 0.1801, 0.1017, 0.4248], ["C", "2i", 0.2349, 0.279, 0.4196], ["C", "2i", 0.2599, 0.4143, 0.524], ["C", "2i", 0.2936, 0.8418, 0.9216], ["C", "2i", 0.2978, 0.7633, 0.0097], ["C", "2i", 0.2544, 0.316, 0.324], ["C", "2i", 0.2869, 0.907, 0.5218], ["C", "2i", 0.3058, 0.4784, 0.3116], ["C", "2i", 0.3783, 0.946, 0.6494], ["C", "2i", 0.4649, 0.7231, 0.0712], ["H", "2i", -0.0202, 0.3166, 0.722], ["H", "2i", 0.1451, 0.6597, 0.1069], ["H", "2i", 0.1391, 0.5665, 0.675], ["H", "2i", 0.1321, 0.9296, 0.7908], ["H", "2i", 0.1257, 0.4704, 0.8486], ["H", "2i", 0.1432, 0.8518, 0.4961], ["H", "2i", 0.1407, 0.293, 0.005], ["H", "2i", 0.1885, 0.2885, 0.7948], ["H", "2i", 0.3484, 0.5386, 0.7477], ["H", "2i", 0.3135, 0.0243, 0.6952], ["H", "2i", 0.3698, 0.8304, 0.6753], ["H", "2i", 0.346, 0.8286, 0.4716], ["H", "2i", 0.4144, 0.8774, 0.9], ["H", "2i", 0.4437, 0.5874, 0.0536], ["H", "2i", 0.4998, 0.7699, 0.1642], ["H", "2i", 0.5192, 1.0128, 0.673], ["H", "2i", 0.4238, 0.2262, 0.9564], ["O", "2i", 0.0308, 0.0107, 0.3742], ["O", "2i", 0.1958, 0.3522, 0.5979], ["O", "2i", 0.3159, 0.0671, 0.4931], ["O", "2i", 0.3257, 0.5608, 0.5366], ["O", "2i", 0.3625, 0.2127, 0.1458], ["N", "2i", 0.3477, 0.6025, 0.2885], ["S", "2i", 0.2233, 0.1496, 0.1948]], "relaxed_in": "r²SCAN+rVV10", "starting_structure": "a measured one from the Crystallography Open Database"}, "ground_state": {"method": "r²SCAN+rVV10", "program": "dft", "energy_above_hull_meV_per_atom": 260, "magnetic_order": "none"}, "notes_on_the_results": {"notes": ["Every transition is moved up by 0.82 eV, which makes the least direct gap 3.09 eV, as in HSE06. The band gap in HSE06 is 3.05 eV, and without phonons nothing is absorbed between the two.", "The transition across r²SCAN+rVV10's least direct gap, at the zone-boundary point k = (0, 0, 0.5), is forbidden or nearly so: its Kane energy 2|p|²/m is under 0.01 eV. The first transition at that point whose mean Kane energy is 1 eV or more lies 1.84 eV higher.", "Some polarisation reaches 1 per μm at 3.09 eV, and each has done so by 4.57 eV. But they don't all reach it at once until 5.09 eV.", "Up to 10 eV, the mean ε₂, smoothed by 0.1 eV, has 6 peaks, of which the lowest in energy and the most prominent are 1.1 at 3.8 eV, 2.9 at 5.1 eV, 2.6 at 6.0 eV and 1.7 at 7.1 eV.", "Sunlight (AM1.5G) offers 1.6 mA/cm² above the band gap of 3.05 eV, of which a film 500 nm thick on a mirror, with no reflection at its front, absorbs 1.1. With only the radiative loss of a perfect absorber with that gap, a film's efficiency would be 2.8%.", "The remaining notes are on the crystal's structure and ground state.", "The crystal's relaxation moved far from the starting structure.", "Its volume ends 8% smaller than in the measured structure from which it began. The calculation leaves out thermal and zero-point expansion."]}, "run_times": {"this_property": ["HSE06 single point with band energies (80 atoms, 12 k-points, bands at 7 k-points): 61 s on 32 vCPUs (Intel Xeon).", "r²SCAN+rVV10 single point with independent-particle optics (80 atoms, 24 k-points, 312 bands, k·p interpolation between the k-points): 1.8 min on 16 vCPUs (Intel Xeon).", "r²SCAN+rVV10 single point with independent-particle optics (80 atoms, 24 k-points, 1 k-point for the optics, 103 empty bands): 58 s on 16 vCPUs (Intel Xeon).", "Together these used 77 vCPU-minutes."]}}